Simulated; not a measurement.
{"formula": "KAgMnI4", "space_group": "I-4", "property": "band gap", "method": {"name": "HSE06, without phonons or spin–orbit coupling, but for the values that name the coupling", "program": "dft", "known_error": "We have no test on such magnets, and in our tests on 44 magnetic insulators of 3d metals HSE06 missed the measured gap by 0.7 eV on average."}, "notes": ["Whether the gap is direct is judged in the zone of the magnetic cell, which is twice as large as the crystal's primitive cell and folds its bands.", "Excitations within a partly filled d shell can absorb light far below this gap.", "That is with the moments along c, and is only an estimate, since a magnet's band edges may be other states in the two methods.", "The remaining notes are on the crystal's structure and ground state.", "r²SCAN+U+rVV10 can choose the wrong magnetic order, or give one to a crystal that really has none."], "caution": "The crystal's structure or ground state is in some doubt; see the notes after the results.", "structure": {"cell": {"a": 7.829, "c": 8.902}, "sites": [["K", "2a", 0, 0, 0], ["Ag", "2b", 0, 0, 0.5], ["Mn", "2c", 0, 0.5, 0.25], ["I", "8g", 0.2049, 0.2283, 0.3338]], "relaxed_in": "r²SCAN+U+rVV10 (U = 1.7 eV on Mn)", "starting_structure": "a calculated one from the Alexandria database"}, "values": {"band_gap_eV": 3.61, "gap_type": "indirect", "least_direct_gap_eV": 3.67, "band_gap_with_spin_orbit_eV": 3.44, "sizes_of_the_largest_moments_within_atomic_spheres_μB": {"Mn": 4.57}}, "ground_state": {"method": "r²SCAN+U+rVV10", "program": "dft", "energy_above_hull_meV_per_atom": 63, "band_gap_eV": 2.99, "band_gap_with_spin_orbit_eV": 2.82, "magnetic_order": "antiferromagnetic"}, "notes_on_the_results": {"notes": ["The gap with spin–orbit coupling is HSE06's, less the 0.17 eV that the coupling takes from the gap in r²SCAN+U+rVV10 on this structure.", "The remaining notes are on the crystal's structure and ground state.", "The crystal's relaxation moved far from the starting structure.", "The spins lie 7.1 Å or more apart and hardly couple, so they would be paramagnetic at all but the lowest temperatures."]}, "run_times": {"this_property": ["HSE06 single point with band energies (14 atoms, 16 k-points, bands at 4 k-points, spin-polarised): 60 s on 16 vCPUs (AMD EPYC)."]}}